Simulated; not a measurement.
{"formula": "Ag2Zr(BO3)2", "space_group": "C2/m", "property": "spin–orbit splittings at the band edges", "method": {"name": "r²SCAN with spin–orbit coupling", "program": "dft", "known_error": "In our tests on 11 semiconductors with no atom heavier than tellurium, r²SCAN's split-off energies were typically 5% under the measured ones (in Carrier and Wei, arXiv:cond-mat/0403409), while its gaps are usually too narrow, and its spin splittings have had only one test against measurement (Sakano et al., arXiv:1205.3005)."}, "notes": ["The bands, and so the gap, were made self-consistent with spin–orbit coupling, with no atom moved.", "The crystal has an inversion, which with time reversal keeps every level twofold, so no band's spins are split.", "Coordinates of k are in the reciprocal axes of the conventional cell.", "The remaining notes are on the crystal's structure and ground state.", "r²SCAN puts Cu's and Ag's filled d levels too high, so such a compound's gap is typically 0.8 to 1.5 eV too narrow, and can close."], "values": {"r²SCAN_gap_without_the_coupling_eV": 1.8, "r²SCAN_gap_with_the_coupling_eV": 1.77, "valence_top_at": "near k = (0.79, 0, −0.65)", "conduction_bottom_at": "Γ", "valence_spin_splitting_meV": 0, "valence_spin_splitting_coefficient_α_eV_Å": 0, "conduction_spin_splitting_meV": 0, "conduction_spin_splitting_coefficient_α_eV_Å": 0}, "structure": {"cell": {"a": 9.078, "b": 5.266, "c": 6.596, "beta": 124.36}, "sites": [["Ag", "4i", 0.1889, 0, 0.6348], ["Zr", "2a", 0, 0, 0], ["B", "4i", 0.4375, 0, 0.2256], ["O", "4i", 0.2744, 0, 0.1885], ["O", "8j", 0.0232, 0.2756, 0.2457]], "relaxed_in": "r²SCAN", "starting_structure": "a calculated one from the Alexandria database"}, "ground_state": {"method": "r²SCAN", "program": "dft", "energy_above_hull_meV_per_atom": 50, "magnetic_order": "none"}, "notes_on_the_results": {"notes": ["Without the coupling, neither edge is a threefold level that lies clear of the other bands, so no split-off energy is given."]}, "run_times": {"this_property": ["r²SCAN+SOC single point with band energies (11 atoms, 75 k-points, with a search for the band edges over many further k-points): 9 s on 16 vCPUs (AMD EPYC)."]}}